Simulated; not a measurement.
{"formula": "NiPtGe2", "space_group": "P2_1/m", "property": "plasma frequency and Fermi velocity", "method": {"name": "r²SCAN", "program": "The DFT code and BoltzTraP2 26.3.1", "known_error": "In our tests on 28 metals, its plasma frequencies missed the measured ones by 13% in the median and were mostly too high, most of all in the magnets Fe and FeSn, at 1.7 and 2.6 times the measured."}, "notes": ["BoltzTraP2 interpolated the bands from 462 irreducible k-points. The sums over the Fermi surface are at 300 K, without spin–orbit coupling. The plasma frequency is Drude's, unscreened. All electrons are taken to have one mean free path λ, which isn't calculated. Correlations that make electrons heavier are left out."], "structure": {"cell": {"a": 5.458, "b": 3.604, "c": 6.061, "beta": 90.06}, "sites": [["Ni", "2e", 0.0036, 0.25, 0.3036], ["Pt", "2e", 0.4998, 0.25, 0.1997], ["Ge", "2e", 0.1734, 0.25, 0.9118], ["Ge", "2e", 0.7105, 0.25, 0.583]], "relaxed_in": "r²SCAN", "starting_structure": "a calculated one from the Open Quantum Materials Database"}, "values": {"plasma_frequency_eV": 4.57, "rms_fermi_velocity_1e5_m_per_s": 5.61, "resistivity_times_mean_free_path_1e-16_ohm_m2": 14.4, "lowest_plasma_frequency_eV": 4.13, "highest_plasma_frequency_eV": 5.18, "resistivity_times_mean_free_path_along_best_axis_1e-16_ohm_m2": 11.8, "resistivity_times_mean_free_path_along_worst_axis_1e-16_ohm_m2": 17.9}, "ground_state": {"method": "r²SCAN", "program": "dft", "energy_above_hull_meV_per_atom": 0, "magnetic_order": "none"}, "notes_on_the_results": {"notes": ["The plasma frequency is 5.18 eV along b, 4.33 at 11° from [101] and 4.13 at 5° from [10−1], with a root mean square of 4.57. On their own k-mesh, these sums have 0.38 states per eV and atom at the Fermi level.", "The resistivity times λ is 11.8 × 10⁻¹⁶ Ω m² along b, 14.8 at 3° from [101] and 17.9 at 3° from [10−1], with a harmonic mean of 14.4."]}, "run_times": {"this_property": ["r²SCAN single point with band energies, 3 runs (8 atoms, 400 k-points): from 10 s (bands at 171 k-points) to 11 s (bands at 320 k-points) on 16 vCPUs (AMD EPYC), summing to 31 s.", "BoltzTraP2, band interpolation and Boltzmann transport, 2 runs (8 atoms, 4 bands): 7 s (171 irreducible k-points) and 9 s (462 irreducible k-points) on 4 vCPUs (AMD EPYC).", "Together these used 9.3 vCPU-minutes."]}}